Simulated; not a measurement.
{"material": "amorphous Co₆₆Fe₂₀B₁₄", "nominal_atomic_percent": {"B": 14.0, "Co": 66.0, "Fe": 20.0}, "how_its_cells_were_made": "The learned potential PET-OMat-S 1.0 cooled 4 melts of about 100 atoms (starting temperature 2600 to 2700 K) at 72 to 75 K/ps, with its pressure corrected to DFT's, to 45% of their starting temperature, and then to 300 K in a few ps. VASP, in r²SCAN at one k-point, with collinear spin from a ferromagnetic start, then relaxed each glass's atoms and volume at 0 K. So fast a quench leaves more disorder than a real glass has, and the composition may really crystallise or unmix.", "cell": "Number 3 of 4. One cell's values scatter about the glass's.", "atoms_in_the_cell": {"B": 14, "Co": 66, "Fe": 20}, "structure": {"method": "A learned potential's quench, relaxed in r²SCAN by VASP.", "cubic_cell_side_angstrom": 10.118, "positions_angstrom": {"B": [[5.84, 5.52, 0.39], [9.11, 1.77, 2.24], [9.21, 9.86, 5.05], [0.73, 9.86, 7.94], [3.58, 3.27, 1.37], [4.07, 9.1, 4.29], [1.14, 0.8, 9.26], [8.49, 5.24, 8.69], [0.64, 9.25, 1.96], [10.0, 3.16, 1.51], [3.46, 5.14, 4.6], [7.64, 7.84, 1.58], [6.56, 2.58, 0.86], [7.52, 10.1, 8.0]], "Co": [[8.72, 6.55, 3.67], [2.92, 6.08, 8.25], [1.42, 7.79, 7.88], [1.51, 6.22, 0.1], [2.01, 7.59, 1.97], [9.57, 7.4, 1.45], [9.46, 1.25, 6.46], [5.42, 8.43, 5.61], [0.6, 3.28, 6.46], [6.75, 2.11, 7.95], [7.24, 5.84, 1.92], [2.23, 9.57, 3.58], [3.8, 7.17, 3.75], [0.4, 5.17, 7.99], [9.2, 0.78, 8.83], [5.0, 2.61, 9.75], [9.38, 4.82, 0.33], [0.24, 7.18, 5.96], [4.73, 4.03, 7.83], [8.48, 2.39, 0.21], [5.47, 10.0, 7.74], [4.71, 1.55, 1.8], [7.82, 2.94, 5.84], [6.92, 4.13, 9.6], [7.18, 1.21, 2.09], [8.1, 1.37, 4.21], [8.74, 3.4, 7.93], [3.89, 3.37, 3.5], [4.09, 1.72, 7.85], [7.29, 0.06, 6.03], [1.58, 6.37, 4.1], [5.45, 4.05, 1.64], [1.63, 3.9, 0.75], [2.77, 9.77, 8.49], [6.8, 0.69, 9.84], [4.46, 0.17, 10.0], [6.33, 9.27, 1.46], [1.74, 1.49, 7.38], [2.45, 3.76, 8.25], [2.98, 5.26, 2.32], [4.76, 6.78, 1.46], [5.35, 5.41, 3.54], [4.2, 9.07, 2.23], [8.14, 8.1, 5.34], [7.44, 6.55, 9.81], [9.79, 3.02, 3.83], [3.89, 1.09, 4.02], [5.63, 8.34, 9.6], [6.76, 7.95, 7.51], [9.68, 6.99, 9.15], [8.87, 9.95, 1.2], [4.12, 8.07, 7.68], [2.46, 9.97, 1.06], [0.11, 0.53, 3.38], [0.53, 1.29, 0.95], [8.5, 6.51, 7.15], [6.14, 2.62, 3.67], [0.48, 2.82, 9.11], [7.54, 4.52, 4.2], [5.41, 4.08, 5.4], [5.31, 6.19, 8.69], [6.71, 6.36, 5.34], [3.28, 7.86, 10.0], [1.7, 4.01, 4.25], [6.24, 7.69, 3.33], [9.15, 8.94, 7.35]], "Fe": [[5.94, 10.11, 3.87], [8.1, 8.72, 9.56], [3.28, 3.06, 5.96], [1.0, 9.59, 5.89], [5.54, 1.72, 5.86], [2.73, 7.84, 5.76], [3.78, 4.87, 10.08], [3.52, 0.09, 6.08], [7.97, 3.61, 2.17], [9.57, 5.01, 5.34], [0.66, 8.92, 9.94], [6.87, 4.85, 7.2], [0.25, 8.27, 3.84], [4.54, 6.09, 6.28], [2.0, 5.33, 6.24], [1.6, 1.62, 4.91], [0.24, 5.2, 2.48], [8.15, 9.19, 3.25], [2.74, 1.97, 9.93], [2.06, 2.19, 2.46]]}}, "density": {"method": "The volume that VASP's r²SCAN gave after the learned potential's quench.", "known_error": "Against 31 measured amorphous metals it was 3% high on average, and its root-mean-square error in a change was 9%.", "g_per_cm3": 8.27}}